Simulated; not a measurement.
{"formula": "SrRh4P2", "space_group": "P4_2/mnm", "property": "relaxed structure and formation energy", "method": {"name": "r²SCAN", "program": "dft", "known_error": "On compounds other than oxides and halides in our tests, it missed measured formation enthalpies by 0.06 eV per atom and volumes by 1.6% on average. Its competing phases and elements may have used any of our builds. Put on one zero, their energies agreed within 0.13 meV per atom in nine of ten, but about one magnetic run in fifty ended in another state."}, "notes": ["A learned potential took the relaxation's first steps, and DFT finished it. No distortion of lower symmetry was looked for, except any that an order of spins or orbitals brings, so the crystal may be unstable against one.", "The hull is built from a list of measured and predicted phases of these elements, in the same method. Most of those were relaxed by a learned potential and then loosely by DFT, which in a few left the potential's cell as it was.", "In our tests the cohesive energies of 22 transition metals missed by 0.4 eV per atom on average, and a compound carries its elements' errors in proportion.", "The states at the Fermi level are averaged over about 0.1 eV.", "The formation energy is relative to fcc Sr (ferromagnetic in r²SCAN, unlike the real metal; the moments lower that metal by about 8 meV per Sr atom), fcc Rh and black P (measured enthalpies usually start from red P or else from white P, which lies higher).", "Our list of phases has no other structure of this formula, so none was compared."], "structure": {"cell": {"a": 7.707, "c": 3.667}, "sites": [["Sr", "2a", 0, 0, 0], ["Rh", "8i", 0.1688, 0.5766, 0], ["P", "4f", 0.2687, 0.2687, 0]], "relaxed_in": "r²SCAN", "before_relaxation": {"source": "a calculated one from the Alexandria database", "space_group": "P4_2/mnm", "cell": {"a": 7.75, "c": 3.706}, "sites": [["Sr", "2a", 0, 0, 0], ["Rh", "8i", 0.1688, 0.5768, 0], ["P", "4f", 0.2681, 0.2681, 0]]}}, "values": {"formation_energy_eV_per_atom": -0.799, "energy_above_hull_meV_per_atom": 70, "cohesive_energy_eV_per_atom": 5.13, "band_gap_eV": 0.0, "states_at_fermi_level_per_eV_per_atom": 0.48, "unenhanced_sommerfeld_coefficient_mJ_per_K2_per_mol_of_atoms": 1.14, "density_g_per_cm3": 8.56, "volume_Å3_per_atom": 15.56, "magnetic_order": "none", "dimensions_of_bonding": 3, "is_polar": false, "nearest_neighbours_Å": {"Rh–P": 2.41, "Sr–P": 2.93}, "neighbours": {"Sr": "6 P (2 at 2.93 and 4 at 3.12 Å) [SrP₆ octahedron, angles 72 to 108°]", "Rh": "3 P (2 at 2.41 and 1 at 2.49 Å) and 6 Rh (4 at 2.73, 1 at 2.78 and 1 at 2.86 Å)", "P": "6 Rh (4 at 2.41 and 2 at 2.49 Å) and 3 Sr (1 at 2.93 and 2 at 3.12 Å)"}, "shortest_distances_of_other_pairs_Å": {"Sr–Rh": 3.2, "Sr–Sr": 3.67}, "lowest_mixture_of_other_formulas": [{"formula": "SrRh5P2", "space_group": "Immm", "share_of_atoms": 0.571, "formation_energy_eV_per_atom": -0.771, "structure_is_from": "Alexandria"}, {"formula": "Rh2P", "space_group": "Fm-3m", "share_of_atoms": 0.214, "formation_energy_eV_per_atom": -0.844, "structure_is_from": "the Materials Project"}, {"formula": "SrRhP", "space_group": "P2_13", "share_of_atoms": 0.214, "formation_energy_eV_per_atom": -1.155, "structure_is_by_analogy": true}], "energy_above_that_mixture_meV_per_atom": 70}, "notes_on_the_results": {"notes": ["Through its 6 P, Sr shares edges with 2 Sr and 12 Rh, and corners with 8 Sr (Sr–P–Sr 144°) and 12 Rh. Through its 3 P, Rh shares edges with 3 Sr and 1 Rh, and corners with 3 Sr and 13 Rh (Rh–P–Rh 68 to 146°).", "No lower state came from starting with parallel spins."]}, "run_times": {"relaxation_and_ground_state": ["The learned potential PET-MAD, first guess at the structure, which DFT may not use (14 atoms): 12 s on 4 vCPUs (AMD EPYC).", "r²SCAN single point, 5 runs (14 atoms): from 14 s (160 k-points, light settings) to 33 s (54 k-points, spin-polarised) on 4 vCPUs (Intel Xeon), summing to 2.0 min.", "r²SCAN relaxation (14 atoms, 180 k-points, 6 steps): 18 s on 16 vCPUs (Intel Xeon).", "r²SCAN single point with band energies (14 atoms, 275 k-points, bands at 128 k-points): 10 s on 16 vCPUs (Intel Xeon).", "Together these used 16 vCPU-minutes."]}}